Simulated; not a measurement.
{"formula": "Tb3Co4Sn13", "space_group": "Pm-3n", "property": "Mössbauer parameters", "of": {"nucleus": "119Sn"}, "method": {"name": "r²SCAN", "program": "our DFT code", "known_error": "In our tests its isomer shifts missed 27 measured ones by 0.12 mm/s on average, and its splittings were typically a quarter off, and too large for tin(II)."}, "notes": ["The parameters are for atoms at rest. Velocities are for the γ ray of 23.87 keV. The splitting has the sign of eQVzz, for the excited level's tabulated quadrupole moment Q of −132 mb (Stone, IAEA, INDC(NDS)-0833, 2021). A site's number counts its element's sites in the structure's order.", "The isomer shift is against CaSnO₃ or SnO₂, from the density at the nucleus by a straight line that is fitted to the measured shifts of 27 sites. How well it ranks similar crystals hasn't been tested. Any hyperfine field from the 4f moments of Tb is left out.", "Spin–orbit coupling is left out, which can move the gradients at and beside Sn. In our tests it moved some heavy elements' by next to nothing, and Bi's in Bi₂Se₃ by over half.", "The remaining notes are on the crystal's structure and ground state.", "Tb is calculated as trivalent, with its 4f electrons held in the core, so their moment and levels are left out. Its PAW file is pslibrary's, regenerated with an added f projector that was set by agreement with VASP.", "r²SCAN puts the magnetic metals Cr, Fe and Co too low in energy beside many of their compounds, so one that has been made can seem unstable, most of all where that element is among its competing phases. r²SCAN puts grey tin, the reference for Sn, about 0.1 eV per atom too far below white tin, the metal (against the real difference in Mehl et al., arXiv:2010.07168). So a metal's formation energy can be about 0.1 eV too high for each Sn atom, as our fit to measured intermetallics also finds, with a wide scatter. That changes its energy above the hull only where elemental Sn is a competing phase.", "The ground state's values with spin–orbit coupling are our DFT code's without it, plus the changes that VASP finds in r²SCAN, since our DFT code can't add it with our PAW files that hold 4f electrons in the core."], "structure": {"cell": {"a": 9.495}, "sites": [["Tb", "6c", 0.25, 0, 0.5], ["Co", "8e", 0.25, 0.25, 0.25], ["Sn", "2a", 0, 0, 0], ["Sn", "24k", 0, 0.1577, 0.304]], "relaxed_in": "r²SCAN", "starting_structure": "a calculated one from the Materials Project"}, "values": {"sites": {"Sn1": {"isomer_shift_mm_per_s": 2.6, "quadrupole_splitting_mm_per_s": 0}, "Sn2": {"isomer_shift_mm_per_s": 2.1, "quadrupole_splitting_mm_per_s": -1.78, "Vzz_1e21_V_per_m2": 20.2, "asymmetry": 0.63, "Vzz_axis": "at 90° to its shortest bond (to Co)"}}, "mean_isomer_shift_mm_per_s": 2.14}, "ground_state": {"method": "r²SCAN", "program": "our DFT code", "energy_above_hull_meV_per_atom": 40, "magnetic_order_without_4f_moments": "none"}, "notes_on_the_results": {"notes": ["By Löwdin's projections, Sn1's valence shell holds 1.59 s and 2.46 p electrons; Sn2's valence shell holds 1.46 s and 2.67 p electrons, of which the p orbital along the axis of Vzz holds 0.74 electrons, and the two across it 0.97 each on average. These counts move charge from anions to cations, so they compare only between sites with like neighbours, and to about 0.03 electron. In our tests such counts followed large changes of a gradient, but not always those of about 10%. In a few test crystals an s electron was worth about +3.6 mm/s of shift, and a p electron −0.4."]}, "run_times": {"this_property": ["Our DFT code, r²SCAN single point with electric field gradients, 2 runs (40 atoms): 34 s (54 k-points) and 50 s (128 k-points) on 16 vCPUs (Intel Xeon).", "Our DFT code, r²SCAN single point (40 atoms, 108 k-points): 43 s on 16 vCPUs (Intel Xeon).", "Together these used 34 vCPU-minutes."]}}